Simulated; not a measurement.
{"formula": "C8H12BrN3O3S", "space_group": "P2_1", "property": "refractive index and optical absorption", "method": {"name": "r²SCAN+rVV10 by independent particles, moved to HSE06's gap, without excitons, local fields, phonons or spin–orbit coupling", "program": "dft", "known_error": "In our tests on three crystals of molecules or rare-gas atoms the refractive index was 6 to 9% too high, partly because their relaxed cells are denser than the measured ones."}, "notes": ["Local fields, which are strong in a molecule or a molecular ion, would lower the index most along its bonds, and can halve the birefringence, though they hardly changed a carbonate's.", "The onsets rest on HSE06's gap, which is too narrow in such crystals, and leave out excitons, which lower a real edge and so take back much of that error, or reverse it. In our two tests, that gap lay 0.3 and 0.4 eV above the measured edge of absorption.", "Coordinates of k are in the reciprocal axes of the conventional cell.", "The remaining notes are on the crystal's structure and ground state.", "In a crystal of molecules, the gap in r²SCAN+rVV10 was typically 35 to 45% narrower than by G₀W₀ in our tests."], "values": {"refractive_index_at_long_wavelengths": 1.76, "electronic_permittivity": 3.1, "refractive_index_at_589_nm": 1.8, "refractive_index_at_589_nm_by_polarisation": {"at 51° from c": 1.66, "along b": 1.83, "at 37° from a": 1.91}, "birefringence_at_long_wavelengths": 0.215, "birefringence_at_589_nm": 0.25, "abbe_number": 26, "onset_of_direct_absorption_at_1_per_μm_eV": 3.93, "onset_above_band_gap_eV": 0.03, "onset_of_direct_absorption_at_10_per_μm_eV": 4.45, "direct_absorption_at_589_nm_per_μm": 0, "efficiency_of_an_ideal_solar_cell_0.5_μm_thick_by_direct_absorption_percent": 0.1}, "structure": {"cell": {"a": 5.515, "b": 12.191, "c": 8.327, "beta": 104.14}, "sites": [["C", "2a", 0.0034, 0, 0.1725], ["C", "2a", 0.0261, 0.228, 0.1352], ["C", "2a", 0.1009, 0.4895, 0.4781], ["C", "2a", 0.1217, 0.6815, 0.7753], ["C", "2a", 0.1695, 0.158, 0.0596], ["C", "2a", 0.2764, 0.5203, 0.6437], ["C", "2a", 0.3949, 0.6356, 0.4473], ["C", "2a", 0.4793, 0.7532, 0.4405], ["H", "2a", 0.0334, 0.3158, 0.1203], ["H", "2a", 0.0784, 0.9581, 0.5099], ["H", "2a", 0.1907, 0.4294, 0.4142], ["H", "2a", 0.2425, 0.7301, 0.7189], ["H", "2a", 0.2386, -0.0037, 0.0147], ["H", "2a", 0.2751, 0.8183, 0.2365], ["H", "2a", 0.3504, 0.2747, 0.9618], ["H", "2a", 0.3699, 0.4484, 0.7091], ["H", "2a", 0.3199, 0.2565, 0.5025], ["H", "2a", 0.3836, 0.8077, 0.51], ["H", "2a", 0.414, 0.1393, 0.9147], ["H", "2a", 0.4906, 0.5832, 0.3753], ["O", "2a", 0.0029, 0.9005, 0.1957], ["O", "2a", 0.4531, 0.5958, 0.6159], ["O", "2a", 0.4414, 0.7857, 0.2729], ["N", "2a", 0.1325, 0.5712, 0.7548], ["N", "2a", 0.1408, 0.048, 0.0755], ["N", "2a", 0.3265, 0.1929, 0.9753], ["S", "2a", 0.0615, 0.6168, 0.3646], ["Br", "2a", 0.4824, 0.9388, 0.8545]], "relaxed_in": "r²SCAN+rVV10", "starting_structure": "a measured one from the Crystallography Open Database"}, "ground_state": {"method": "r²SCAN+rVV10", "program": "dft", "energy_above_hull_meV_per_atom": 202, "magnetic_order": "none"}, "notes_on_the_results": {"notes": ["Every transition is moved up by 0.89 eV, which makes the least direct gap 3.93 eV, as in HSE06. The band gap in HSE06 is 3.89 eV, and without phonons nothing is absorbed between the two.", "The transition across r²SCAN+rVV10's least direct gap, at the zone-boundary point k = (0.5, 0, −0.5), is weak: its Kane energy 2|p|²/m is 0.17 eV, as a mean over polarisations. Several states lie at each end, and the Kane energy is summed over those at one end. The first transition at that point whose mean Kane energy is 1 eV or more lies 0.67 eV higher.", "Some polarisation reaches 1 per μm at 3.93 eV, and at 4.43 eV all of them do, a spread of 0.50 eV. The first polarisation lies at 20° from c and the last at 35° from a, 90° apart.", "Up to 11 eV, the mean ε₂, smoothed by 0.1 eV, has 5 peaks, of which the lowest in energy and the most prominent are 1.8 at 4.6 eV, 1.6 at 6.2 eV, 3.0 at 7.2 eV and 2.4 at 8.0 eV."]}, "run_times": {"this_property": ["HSE06 single point with band energies (56 atoms, 12 k-points, bands at 6 k-points): 73 s on 16 vCPUs (Intel Xeon).", "r²SCAN+rVV10 single point with independent-particle optics (56 atoms, 40 k-points, 223 bands, k·p interpolation between the k-points): 58 s on 16 vCPUs (Intel Xeon).", "r²SCAN+rVV10 single point with independent-particle optics (56 atoms, 40 k-points, 1 k-point for the optics, 78 empty bands): 74 s on 16 vCPUs (Intel Xeon).", "Together these used 55 vCPU-minutes."]}}